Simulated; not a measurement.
{"formula": "Zn2TeSe", "space_group": "R3m", "property": "large polarons", "method": {"name": "r²SCAN+rVV10, by Fröhlich's model and Feynman's solution of it, from the band masses, the Born charges and the vibrations at Γ, with the response to a field in r²SCAN", "program": "dft", "known_error": "In our tests on six simple semiconductors and halides, the electrons' coupling lay within 20% of the value that follows from measurements in five (listed by Devreese, arXiv:cond-mat/0004497) and was half of it in CuCl (whose measured phonon we took from memory), and holes, edges of d or f bands and compounds of Pb, Bi or Po weren't tested."}, "notes": ["Spin–orbit coupling is left out. Where an edge is made of the levels of Te or Se, other than s levels, it can change that carrier's mass severalfold, and the other values change with the mass.", "Masses are in electron masses, at the polar phonons' energy from each band edge, and α is the Fröhlich coupling. The model leaves out short-range forces, which can trap a carrier whatever its α.", "The remaining notes are on the crystal's structure and ground state.", "Without spin–orbit coupling, a narrow gap in r²SCAN+rVV10 of a compound of Sb, Te, Hg or Tl can be too wide as well as too narrow.", "With spin–orbit coupling a gap in r²SCAN+rVV10 is usually too narrow, so it needn't be nearer the real one than the gap without."], "caution": "Some of these results are doubtful; see the notes after them.", "structure": {"cell": {"a": 4.151, "c": 20.311}, "sites": [["Zn", "3a", 0, 0, 0], ["Zn", "3a", 0, 0, 0.4894], ["Te", "3a", 0, 0, 0.6189], ["Se", "3a", 0, 0, 0.1201]], "relaxed_in": "r²SCAN+rVV10", "starting_structure": "a calculated one from the Materials Project"}, "values": {"electron_frohlich_coupling": 0.314, "electron_polaron_binding_meV": 8.8, "electron_polaron_mass_m_e": 0.14, "hole_frohlich_coupling": 0.6, "hole_polaron_binding_meV": 17, "hole_polaron_mass_m_e": 0.51, "mean_longitudinal_polar_phonon_meV": 28}, "ground_state": {"method": "r²SCAN+rVV10", "program": "dft", "energy_above_hull_meV_per_atom": 31, "magnetic_order": "none"}, "notes_on_the_results": {"notes": ["ε∞ is 7.22 and ε₀ is 10.1, and 1/ε∞ − 1/ε₀, as a mean over directions, is 0.0397. The longitudinal polar modes that screen most lie at about 27 meV.", "Electrons, at Γ: the conductivity mass is 0.13, and α uses ⟨√m⟩² = 0.13. Summed over the polar modes, α is 0.31, and with a mean phonon of 28 meV the length √(ħ/2mω) is 32.7 Å. The polaron is bound by 8.8 meV, and its mass is 0.14.", "Holes, at Γ: the conductivity mass is 0.45, and α uses ⟨√m⟩² = 0.47, over 2 bands. Summed over the polar modes, α is 0.60, and with a mean phonon of 28 meV the length √(ħ/2mω) is 17.0 Å. The polaron is bound by 16.9 meV, and its mass is 0.51. With the band's anisotropy, the coupling is taken to add to the polaron's mass as α = 0.68 would in a round band. By direction and band, the masses run from about 0.098 to 3.2 or more, so one mass stands for them only roughly.", "With so narrow a calculated gap, ε∞ and a light band's mass can be far off, and the polarons' values with them.", "The remaining notes are on the crystal's structure and ground state.", "Another structure of this formula, one from Alexandria in space group I-42d, lies 17 meV per atom below the crystal."]}, "run_times": {"this_property": ["r²SCAN+rVV10 finite-difference Γ-point phonons with their ground state (4 atoms, 256 k-points): 34 s on 4 vCPUs (AMD EPYC 9R45).", "r²SCAN DFPT permittivity and Born charges with their ground state (4 atoms, 256 k-points, 864-point k-mesh for the density and further k-points of its own for the field's response): 63 s on 4 vCPUs (AMD EPYC).", "r²SCAN+rVV10 single point with band energies (4 atoms, 108 k-points, bands at 56 k-points): 8 s on 4 vCPUs (AMD EPYC).", "Together these used 7.0 vCPU-minutes."]}}